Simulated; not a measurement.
{"formula": "Hf4Zr3N8", "space_group": "C2/m", "property": "plasma frequency and Fermi velocity", "method": {"name": "r²SCAN", "program": "The DFT code and BoltzTraP2 26.3.1", "known_error": "In our tests on 28 metals, its plasma frequencies missed the measured ones by 13% in the median and were mostly too high, most of all in the magnets Fe and FeSn, at 1.7 and 2.6 times the measured."}, "notes": ["BoltzTraP2 interpolated the bands from 6315 irreducible k-points. The sums over the Fermi surface are at 300 K, without spin–orbit coupling. The plasma frequency is Drude's, unscreened. All electrons are taken to have one mean free path λ, which isn't calculated. Correlations that make electrons heavier are left out."], "values": {"plasma_frequency_eV": 5.94, "rms_fermi_velocity_1e5_m_per_s": 9.27, "resistivity_times_mean_free_path_1e-16_ohm_m2": 13.6, "lowest_plasma_frequency_eV": 5.88, "highest_plasma_frequency_eV": 6.07, "resistivity_times_mean_free_path_along_best_axis_1e-16_ohm_m2": 13.3, "resistivity_times_mean_free_path_along_worst_axis_1e-16_ohm_m2": 13.8}, "structure": {"cell": {"a": 9.056, "b": 9.059, "c": 6.398, "beta": 134.91}, "sites": [["Hf", "2a", 0, 0, 0], ["Hf", "2c", 0, 0, 0.5], ["Hf", "4e", 0.25, 0.25, 0], ["Zr", "2d", 0, 0.5, 0.5], ["Zr", "4f", 0.25, 0.25, 0.5], ["N", "4g", 0, 0.2399, 0], ["N", "4h", 0, 0.2471, 0.5], ["N", "4i", 0.2369, 0, 0.4785], ["N", "4i", 0.2381, 0, 0.9957]], "relaxed_in": "r²SCAN", "starting_structure": "a calculated one from the Alexandria database"}, "ground_state": {"method": "r²SCAN", "program": "dft", "energy_above_hull_meV_per_atom": 32, "magnetic_order": "none"}, "notes_on_the_results": {"notes": ["The plasma frequency is 6.07 eV at 11° from the normal to the bc plane, 5.89 along b and 5.88 at 11° from c, with a root mean square of 5.94. On their own k-mesh, these sums have 0.20 states per eV and atom at the Fermi level.", "The resistivity times λ is 13.3 × 10⁻¹⁶ Ω m² at 3° from the normal to the bc plane, 13.6 along b and 13.8 at 3° from c, with a harmonic mean of 13.6."]}, "run_times": {"this_property": ["r²SCAN single point with band energies, 14 runs (15 atoms, 6×6×6 k-mesh): from 15 s (bands at 113 k-points) to 87 s (bands at 1,263 k-points) on 16 vCPUs (AMD EPYC), summing to 9.0 min.", "BoltzTraP2, band interpolation and Boltzmann transport, 4 runs (15 atoms): from 8 s (4 bands, 113 irreducible k-points) to 32 s (6 bands, 2,211 irreducible k-points) on 4 vCPUs (Intel Xeon), summing to 68 s.", "BoltzTraP2, band interpolation and Boltzmann transport (15 atoms, 6 bands, 6,315 irreducible k-points): 1.8 min on 32 vCPUs (Intel Xeon).", "Together these used 3.4 vCPU-hours."]}}